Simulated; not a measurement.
{"formula": "Mg2Ir2Ge", "space_group": "Immm", "property": "plasma frequency and Fermi velocity", "method": {"name": "r²SCAN", "program": "The DFT code and BoltzTraP2 26.3.1", "known_error": "In our tests on 28 metals, its plasma frequencies missed the measured ones by 13% in the median and were mostly too high, most of all in the magnets Fe and FeSn, at 1.7 and 2.6 times the measured."}, "notes": ["BoltzTraP2 interpolated the bands from 372 irreducible k-points. The sums over the Fermi surface are at 300 K, without spin–orbit coupling. The plasma frequency is Drude's, unscreened. All electrons are taken to have one mean free path λ, which isn't calculated. Correlations that make electrons heavier are left out."], "values": {"plasma_frequency_eV": 5.53, "rms_fermi_velocity_1e5_m_per_s": 7.29, "resistivity_times_mean_free_path_1e-16_ohm_m2": 12.5, "lowest_plasma_frequency_eV": 4.19, "highest_plasma_frequency_eV": 6.84, "resistivity_times_mean_free_path_along_best_axis_1e-16_ohm_m2": 8.97, "resistivity_times_mean_free_path_along_worst_axis_1e-16_ohm_m2": 19.3}, "structure": {"cell": {"a": 3.852, "b": 5.524, "c": 8.007}, "sites": [["Mg", "4i", 0, 0, 0.3004], ["Ir", "4g", 0, 0.2669, 0], ["Ge", "2b", 0, 0.5, 0.5]], "relaxed_in": "r²SCAN", "starting_structure": "a calculated one from the Open Quantum Materials Database"}, "ground_state": {"method": "r²SCAN", "program": "dft", "energy_above_hull_meV_per_atom": 9, "magnetic_order": "none"}, "notes_on_the_results": {"notes": ["The plasma frequency is 6.84 eV along a, 5.23 along b and 4.19 along c, with a root mean square of 5.53. On their own k-mesh, these sums have 0.38 states per eV and atom at the Fermi level.", "The resistivity times λ is 8.97 × 10⁻¹⁶ Ω m² along a, 13.1 along b and 19.3 along c, with a harmonic mean of 12.5."]}, "run_times": {"this_property": ["r²SCAN single point with band energies, 3 runs (5 atoms, 576 k-points): from 12 s (bands at 152 k-points) to 20 s (bands at 320 k-points) on 4 vCPUs (AMD EPYC), summing to 52 s.", "BoltzTraP2, band interpolation and Boltzmann transport, 2 runs (5 atoms, 4 bands): 7 s (372 irreducible k-points) and 10 s (152 irreducible k-points) on 4 vCPUs (AMD EPYC).", "Together these used 4.6 vCPU-minutes."]}}